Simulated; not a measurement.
{"formula": "Ta2C", "space_group": "P-3m1", "property": "dilute substitutional solute", "of": {"solute": "Pt"}, "method": {"name": "r²SCAN supercell, relaxed in a fixed cell and corrected for its strain", "program": "dft", "known_error": "In pure non-magnetic metals, plain r²SCAN missed 22 measured heats of solution by 0.13 eV on average and up to 0.5, 32 changes of volume by 0.6 Å³ and up to 3.8, with transition metals' the worst, and 18 bindings with a vacancy by 0.07 eV and up to 0.2, and all three heats at saturation were 0.3 to 0.7 eV too high; no compound was checked."}, "notes": ["One atom of Pt took the place of one of Ta or C in a supercell of 54 atoms that repeats every 9.3 Å, and the atoms were relaxed in the fixed cell. Each of two unlike sites was calculated.", "No site between the atoms was calculated. Each relaxation kept its starting symmetry, so a lower form with less would have been missed. Zero-point motion and the entropy of vibrations are left out.", "The values leave out spin–orbit coupling."], "caution": "The crystal's structure or ground state is in some doubt; see the notes after the results.", "structure": {"cell": {"a": 3.11, "c": 4.943}, "sites": [["Ta", "2d", "1/3", "2/3", 0.2534], ["C", "1a", 0, 0, 0]], "relaxed_in": "r²SCAN", "starting_structure": "a measured one from the Crystallography Open Database"}, "values": {"replaces": "Ta", "heat_of_solution_from_its_element_eV": 1.69, "chemical_potential_of_the_replaced_atom_for_that_heat_from_its_element_eV": -0.64, "heat_of_solution_at_saturation_eV": 2.59, "change_of_volume_Å3_per_solute_atom": -1.8, "strongest_binding_with_a_neighbouring_vacancy_that_is_not_rare_at_that_chemical_potential_eV": 1.9, "that_vacancy_is_of": "C"}, "ground_state": {"method": "r²SCAN", "program": "dft", "energy_above_hull_meV_per_atom": 0, "magnetic_order": "none"}, "notes_on_the_results": {"notes": ["Its heat of solution on Ta is 1.69 eV, counted from fcc Pt (space group Fm-3m). That is for the growth of the host that favours the solute most, with a chemical potential, counted from the element at 0 K, of −0.64 eV for Ta, in equilibrium with solid Ta₄C₃ from our own calculations. It would be 5.50 eV on C, in the growth that favours each. So those differences aren't site preferences. In a growth in which the host is poorest in Ta, the Pt prefers the site of Ta to that of C by 5.09 eV. In a growth in which the host is poorest in C, the Pt prefers the site of Ta to that of C by 3.18 eV. At saturation the heat on Ta is 2.59 eV, with chemical potentials, counted from the elements at 0 K, of −0.91 eV for Pt and −0.64 eV for Ta, in equilibrium with solid Ta₄C₃ from our own calculations and solid TaPt₂ from the Materials Project. That heat depends on how stable solid Ta₄C₃ really is, for which only a predicted structure was used. The higher that is, the less dissolves.", "Relaxing moves the nearest atoms: 3 C by 0.07 Å outwards on average. By the cell's stress and the host's bulk modulus, each atom of Pt would shrink the crystal by 1.8 Å³, or 13% of a mean atom's volume. The Pt has next to no moment.", "Its binding energy with a vacancy of C at 2.19 Å is 1.90 eV, so they attract. There the Pt, which is on Ta, moves 0.04 Å towards the empty site. With other neighbours it is 0.83 eV for Ta at 3.03 Å, 0.46 eV for Ta at 3.11 Å and 0.08 eV for Ta at 3.08 Å. Each is counted from the solute and the vacancy in cells of their own, with every cell corrected for its strain. A lone vacancy takes 2.69 eV on C and 4.81 eV on Ta, in the growth for which the heat of solution is given. A kind that takes over 0.3 eV more than the cheapest is rare, and its binding doesn't count.", "The remaining notes are on the crystal's structure and ground state.", "Learned potentials relaxed some other structures of this formula and put them higher, and DFT didn't calculate them, so one may still be lower."]}, "run_times": {"this_property": ["Choice of a supercell: 4 s on 16 vCPUs (Intel Xeon).", "r²SCAN single point, 3 runs (3 atoms, 4,374 k-points): 35 to 93 s each on 4 vCPUs, summing to 2.8 min.", "r²SCAN single point, 20 runs: from 26 s (53 atoms, 3×3×3 k-mesh, spin-polarised) to 7.7 min (53 atoms, 243 k-points) on 16 vCPUs, summing to 41 min.", "r²SCAN relaxation in a fixed cell, 16 runs (3×3×3 k-mesh): from 18 s to 78 s (both of those: 54 atoms, 4 steps) on 16 vCPUs (AMD EPYC), summing to 12 min.", "Together these used 14 vCPU-hours.", "Its runs, timed or not, include those on the perfect crystal, but not any shared ones behind its elements' energies and its competing phases."]}}